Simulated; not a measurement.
{"formula": "Ba3Ag2Al7", "space_group": "R-3m", "property": "relaxed structure and formation energy", "method": {"name": "r²SCAN", "program": "dft", "known_error": "On alloys and other crystals with few anions or none in our tests, it missed measured formation enthalpies by 0.05 eV per atom and volumes by 1.5% on average. Its competing phases and elements may have used any of our builds. Put on one zero, their energies agreed within 0.13 meV per atom in nine of ten, but about one magnetic run in fifty ended in another state."}, "notes": ["A learned potential took the relaxation's first steps, and DFT finished it. No distortion of lower symmetry was looked for, except any that an order of spins or orbitals brings, so the crystal may be unstable against one.", "The hull is built from a list of measured and predicted phases of these elements, in the same method. Most of those were relaxed by a learned potential and then loosely by DFT, which in a few left the potential's cell as it was.", "In our tests the cohesive energies of 22 transition metals missed by 0.4 eV per atom on average, and a compound carries its elements' errors in proportion.", "The states at the Fermi level are averaged over about 0.1 eV.", "A label such as Ba1 counts that element's sites, in the structure's order.", "The formation energy is relative to bcc Ba, fcc Ag and fcc Al.", "Our list of phases has no other structure of this formula, so none was compared."], "structure": {"cell": {"a": 5.933, "c": 27.997}, "sites": [["Ba", "3a", 0, 0, 0], ["Ba", "6c", 0, 0, 0.1438], ["Ag", "6c", 0, 0, 0.3364], ["Al", "3b", 0, 0, 0.5], ["Al", "18h", 0.1636, 0.8364, 0.2551]], "relaxed_in": "r²SCAN", "before_relaxation": {"source": "a calculated one from the Alexandria database", "space_group": "R-3m", "cell": {"a": 5.964, "c": 28.185}, "sites": [["Ba", "3a", 0, 0, 0], ["Ba", "6c", 0, 0, 0.1433], ["Ag", "6c", 0, 0, 0.3363], ["Al", "3b", 0, 0, 0.5], ["Al", "18h", 0.1632, 0.8368, 0.2546]]}}, "values": {"formation_energy_eV_per_atom": -0.238, "energy_above_hull_meV_per_atom": 60, "cohesive_energy_eV_per_atom": 3.32, "band_gap_eV": 0.0, "states_at_fermi_level_per_eV_per_atom": 0.43, "unenhanced_sommerfeld_coefficient_mJ_per_K2_per_mol_of_atoms": 1.01, "density_g_per_cm3": 4.77, "volume_Å3_per_atom": 23.71, "magnetic_order": "none", "dimensions_of_bonding": 3, "is_polar": false, "nearest_neighbours_Å": {"Ag–Al": 2.74, "Al–Al": 2.91, "Ba–Ag": 3.43, "Ba–Al": 3.48}, "neighbours": {"Ba1": "6 Ag at 3.43 Å, 12 Al at 3.69 Å and 2 Ba at 4.03 Å", "Ba2": "12 Al (3 at 3.48, 6 at 3.49 and 3 at 3.54 Å) and 4 Ba (3 at 3.66 and 1 at 4.03 Å)", "Ag": "6 Al (3 at 2.74 and 3 at 2.83 Å), 3 Ba at 3.43 Å and 3 Ag at 3.43 Å", "Al1": "6 Al at 3.03 Å and 6 Ba at 3.48 Å [icosahedron]", "Al2": "2 Ag at 2.74 and 2.83 Å, 5 Al (2 at 2.91, 2 at 3.02 and 1 at 3.03 Å) and 5 Ba (2 at 3.49, 1 at 3.54 and 2 at 3.69 Å) [icosahedron]"}, "lowest_mixture_of_other_formulas": [{"formula": "Ba21Al40", "space_group": "P31m", "share_of_atoms": 0.439, "formation_energy_eV_per_atom": -0.298, "structure_is_from": "the Materials Project"}, {"formula": "Ba2Ag5Al5", "space_group": "Amm2", "share_of_atoms": 0.4, "formation_energy_eV_per_atom": -0.306, "structure_is_from": "the Materials Project"}, {"formula": "BaAl4", "space_group": "I4/mmm", "share_of_atoms": 0.161, "formation_energy_eV_per_atom": -0.28, "structure_is_from": "the Materials Project"}], "energy_above_that_mixture_meV_per_atom": 60}, "notes_on_the_results": {"notes": ["The relaxed crystal is itself among the listed phases, one built by analogy with a form of Ca₃Ag₂Al₇.", "No moments survive from a start with parallel spins."]}, "run_times": {"relaxation_and_ground_state": ["The learned potential PET-MAD, first guess at the structure, which DFT may not use (12 atoms): 13 s on 4 vCPUs (AMD EPYC).", "r²SCAN single point, 4 runs (12 atoms): from 8 s (108 k-points, light settings) to 17 s (338 k-points) on 4 vCPUs (AMD EPYC), summing to 51 s.", "r²SCAN relaxation (12 atoms, 196 k-points, 5 steps): 11 s on 16 vCPUs (AMD EPYC).", "r²SCAN single point with band energies (12 atoms, 196 k-points, bands at 98 k-points): 10 s on 16 vCPUs (AMD EPYC).", "Together these used 9.9 vCPU-minutes."]}}